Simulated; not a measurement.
{"formula": "Ta2CrFe", "space_group": "Fm-3m", "property": "relaxed structure and formation energy", "method": {"name": "r²SCAN", "program": "our DFT code", "known_error": "On magnetic metals in our tests, it missed measured formation enthalpies by 0.08 eV per atom and volumes by 2% on average. Its competing phases and elements may have used any of our builds. Put on one zero, their energies agreed within 0.13 meV per atom in nine of ten, but about one magnetic run in fifty ended in another state."}, "notes": ["A learned potential took the relaxation's first steps, and DFT finished it. No distortion of lower symmetry was looked for, except any that an order of spins or orbitals brings, so the crystal may be unstable against one.", "The values with spin–orbit coupling rest on a further run, with no atom moved and the spins started along c. All the others leave it out. In our tests on six compounds, our DFT code and VASP differed by 0.01 eV per atom on average in the coupling's effect on the formation energy.", "The hull is built from a list of measured and predicted phases of these elements, in the same method. Most of those were relaxed by a learned potential and then loosely by DFT, which in a few left the potential's cell as it was.", "In our tests the cohesive energies of 22 transition metals missed by 0.4 eV per atom on average, and a compound carries its elements' errors in proportion.", "The states at the Fermi level are averaged over about 0.1 eV.", "The formation energy is relative to bcc Ta, antiferromagnetic bcc Cr and ferromagnetic bcc Fe.", "Our list of phases has no other structure of this formula, so none was compared.", "The relaxed crystal is itself among the listed phases, one from the Materials Project.", "r²SCAN puts the magnetic metals Cr, Fe and Co too low in energy beside many of their compounds, so one that has been made can seem unstable, most of all where that element is among its competing phases. In our tests, the formation energies of CoSb, Co₂P, Zr₂Co, HfCo₂, FeGe, FeSi and Cr₃Si lay about 0.1 to 0.2 eV per atom above measured ones, but those of Pt's alloys with Cr or Fe (CrPt₃, FePt, FePt₃ and Fe₃Pt) lay about as far below.", "r²SCAN can give a metal moments that are too large, or that the real one lacks, and can choose the wrong order."], "values": {"formation_energy_eV_per_atom": 0.004, "energy_above_hull_meV_per_atom": 54, "cohesive_energy_eV_per_atom": 6.01, "band_gap_eV": 0.0, "states_at_fermi_level_per_eV_per_atom": 0.33, "unenhanced_sommerfeld_coefficient_mJ_per_K2_per_mol_of_atoms": 0.78, "density_g_per_cm3": 13.69, "volume_Å3_per_atom": 14.24, "magnetic_order": "antiferromagnetic", "kind_of_order_is_decided_in_this_method": true, "net_moment_μB_per_formula_unit": 0.0, "formation_energy_with_spin_orbit_eV_per_atom": -0.009, "band_gap_with_spin_orbit_eV": 0.0, "states_at_fermi_level_with_spin_orbit_per_eV_per_atom": 0.29, "dimensions_of_bonding": 3, "is_polar": false, "nearest_neighbours_Å": {"Ta–Cr": 2.64, "Ta–Fe": 2.64}, "neighbours": {"Ta": "4 Fe at 2.64 Å, 4 Cr at 2.64 Å and 6 Ta at 3.05 Å", "Cr": "8 Ta at 2.64 Å and 6 Fe at 3.05 Å", "Fe": "8 Ta at 2.64 Å and 6 Cr at 3.05 Å"}, "lowest_mixture_of_other_formulas": [{"formula": "Ta7Fe6", "space_group": "R-3m", "share_of_atoms": 0.542, "formation_energy_eV_per_atom": -0.089, "structure_is_from": "the Materials Project"}, {"formula": "Cr", "share_of_atoms": 0.25}, {"formula": "Ta", "space_group": "P-42_1m", "share_of_atoms": 0.208, "formation_energy_eV_per_atom": -0.01, "lies_below_the_elements_reference": true, "structure_is_from": "the Materials Project"}], "energy_above_that_mixture_meV_per_atom": 54}, "structure": {"cell": {"a": 6.108}, "sites": [["Ta", "8c", 0.25, 0.25, 0.25], ["Cr", "4a", 0, 0, 0], ["Fe", "4b", 0.5, 0.5, 0.5]], "relaxed_in": "r²SCAN", "before_relaxation": {"source": "a calculated one from the Open Quantum Materials Database", "space_group": "Fm-3m", "cell": {"a": 6.13}, "sites": [["Ta", "8c", 0.25, 0.25, 0.25], ["Cr", "4a", 0, 0, 0], ["Fe", "4b", 0.5, 0.5, 0.5]]}}, "run_times": {"relaxation_and_ground_state": ["The learned potential PET-OMat, first guess at the structure, which DFT may not use (4 atoms): 18 s on 4 vCPUs (Intel Xeon).", "Our DFT code, r²SCAN single point, 16 runs: from 4 s (4 atoms, 6×6×6 k-mesh, spin-polarised) to 37 s (8 atoms, 768 k-points, spin-polarised) on 4 vCPUs (AMD EPYC), summing to 3.6 min.", "Our DFT code, r²SCAN single point (16 atoms, 1,024 k-points, spin-polarised): 43 s on 16 vCPUs (Intel Xeon).", "Our DFT code, r²SCAN relaxation, 5 runs (4 atoms): from 5 s (9×9×9 k-mesh, 5 steps) to 12 s (8×8×8 k-mesh, spin-polarised, 6 steps) on 4 vCPUs (AMD EPYC), summing to 43 s.", "Our DFT code, r²SCAN relaxation, 3 runs (8 atoms, 256 k-points, spin-polarised, 7 steps): 13 to 32 s each on 16 vCPUs, summing to 58 s.", "Our DFT code, r²SCAN single point (4 atoms, 8×8×8 k-mesh, spin-polarised, light settings): 7 s on 4 vCPUs (AMD EPYC).", "Our DFT code, r²SCAN single point with band energies (8 atoms, 768 k-points, bands at 193 k-points, spin-polarised): 11 s on 16 vCPUs (AMD EPYC).", "Our DFT code, r²SCAN single point with density of states (8 atoms, 245 k-points, 1,960-point k-mesh for the density of states, spin-polarised): 10 s on 16 vCPUs (Intel Xeon).", "Our DFT code, r²SCAN+SOC single point with density of states (8 atoms, 245 k-points, 1,960-point k-mesh for the density of states): 41 s on 16 vCPUs (Intel Xeon).", "Together these used 62 vCPU-minutes."]}}